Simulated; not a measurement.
{"formula": "CsMgPO4", "space_group": "P2_1/c", "property": "relaxed structure and formation energy", "method": {"name": "r²SCAN", "program": "dft", "known_error": "On oxides and halides in our tests, it missed measured formation enthalpies by 0.07 eV per atom and volumes by 1% on average. Its competing phases and elements may have used any of our builds. Put on one zero, their energies agreed within 0.13 meV per atom in nine of ten, but about one magnetic run in fifty ended in another state."}, "notes": ["The hull is built from a list of measured and predicted phases of these elements, in the same method. Most of those were relaxed by a learned potential and then loosely by DFT, which in a few left the potential's cell as it was.", "A label such as O1 counts that element's sites, in the structure's order.", "The formation energy is relative to bcc Cs, hcp Mg, black P (measured enthalpies usually start from red P or else from white P, which lies higher) and O₂ molecules.", "The gap in r²SCAN is typically 20 to 30% too narrow, by our tests."], "values": {"formation_energy_eV_per_atom": -2.73, "energy_above_hull_meV_per_atom": 0, "cohesive_energy_eV_per_atom": 5.18, "band_gap_eV": 5.39, "gap_is_direct": false, "least_direct_gap_eV": 5.45, "density_g_per_cm3": 3.5, "volume_Å3_per_atom": 17.09, "magnetic_order": "none", "dimensions_of_bonding": 3, "is_polar": false, "nearest_neighbours_Å": {"P–O": 1.53, "Mg–O": 1.91, "Cs–O": 3.06}, "neighbours": {"Cs": "11 O at 3.06 to 3.71 Å [1 more O at 3.83 Å]", "Mg": "4 O (2 at 1.91, 1 at 1.93 and 1 at 1.94 Å) [MgO₄ tetrahedron, angles 106 to 114°]", "P": "4 O (2 at 1.53 and 2 at 1.54 Å)", "O1 and O4": "1 P at 1.54 Å, 1 Mg at 1.93 to 1.94 Å and 3 Cs (1 at 3.06 to 3.08 and 2 at 3.45 to 3.71 Å)", "O2": "1 P at 1.53 Å, 1 Mg at 1.91 Å and 3 Cs (1 at 3.37, 1 at 3.45 and 1 at 3.65 Å)", "O3": "1 P at 1.53 Å, 1 Mg at 1.91 Å and 2 Cs at 3.27 and 3.34 Å"}, "shortest_distances_of_other_pairs_Å": {"Cs–P": 3.79, "Cs–Mg": 3.8}, "lowest_mixture_of_other_formulas": [{"formula": "Cs2MgP2O7", "space_group": "Pnma", "share_of_atoms": 0.857, "formation_energy_eV_per_atom": -2.63, "structure_is_by_analogy": true}, {"formula": "MgO", "space_group": "Fm-3m", "share_of_atoms": 0.143, "formation_energy_eV_per_atom": -2.973, "structure_is_from": "the Materials Project"}], "energy_above_that_mixture_meV_per_atom": -51}, "measured": ["Measured at 200 K: a = 5.503 Å, b = 8.955 Å, c = 10.993 Å and β = 119.35° (Orlova et al., Journal of Solid State Chemistry, 2014; COD 1562156). The relaxed volume is 1.3% larger. In the measured cell, the relaxed fractional coordinates put every atom within 0.11 Å of its measured place.", "Measured: volume 16.86 Å³/atom (200 K, diffraction)."], "structure": {"cell": {"a": 5.52, "b": 9.015, "c": 11.031, "beta": 119.34}, "sites": [["Cs", "4e", 0.0448, 0.0027, 0.2922], ["Mg", "4e", 0.3381, 0.6799, 0.5815], ["P", "4e", 0.3272, 0.2011, 0.0852], ["O", "4e", 0.0314, 0.2424, 0.4846], ["O", "4e", 0.3328, 0.0314, 0.0857], ["O", "4e", 0.4132, 0.2423, 0.732], ["O", "4e", 0.4716, 0.7385, 0.9625]], "relaxed_in": "r²SCAN", "before_relaxation": {"source": "a measured one from the Crystallography Open Database", "space_group": "P2_1/c", "cell": {"a": 5.503, "b": 8.955, "c": 10.993, "beta": 119.35}, "sites": [["Cs", "4e", 0.0453, 0.0026, 0.2927], ["Mg", "4e", 0.3424, 0.6828, 0.5838], ["P", "4e", 0.3236, 0.1994, 0.0833], ["O", "4e", 0.0281, 0.2403, 0.4844], ["O", "4e", 0.339, 0.0275, 0.0899], ["O", "4e", 0.4141, 0.2357, 0.7239], ["O", "4e", 0.4794, 0.7403, 0.9593]]}}, "notes_on_the_results": {"notes": ["DFT reaches this structure both by itself and after a learned potential has taken the relaxation's first steps. No distortion of lower symmetry was looked for, except any that an order of spins or orbitals brings, so the crystal may be unstable against one.", "Through its 4 O, Mg shares corners with 4 P. Through its 4 O, P shares corners with 4 Mg. That count leaves out Cs.", "Another structure of this formula, a measured one (COD 2222805) in space group Pnma, lies 2 meV per atom above the crystal, which counts as a tie, and has nearly the same volume.", "The relaxed crystal is itself among the listed phases, and the Materials Project or the COD lists a sample in its space group.", "No moments survive from a start with parallel spins.", "The band gap is indirect, from the zone-boundary point k = (0.5, 0, 0) to Γ. The least direct gap lies at Γ. Here k is in the reciprocal axes of the conventional cell."]}, "run_times": {"relaxation_and_ground_state": ["r²SCAN single point, 3 runs (28 atoms): from 10 s to 13 s (both of those: 24 k-points, spin-polarised) on 16 vCPUs (AMD EPYC), summing to 35 s.", "r²SCAN relaxation, 2 runs (28 atoms): 8 s (16 k-points, 5 steps) and 15 s (24 k-points, 6 steps) on 16 vCPUs (AMD EPYC).", "r²SCAN single point with band energies, 2 runs (28 atoms, 24 k-points): 9 s (bands at 10 k-points) and 15 s (bands at 47 k-points) on 16 vCPUs (AMD EPYC).", "Together these used 22 vCPU-minutes."]}}